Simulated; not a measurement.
{"formula": "ZrO2", "space_group": "P2_1/c", "property": "Seebeck coefficient against doping and temperature", "of": {"carriers": "electrons"}, "method": {"name": "Boltzmann equation at a constant relaxation time, on HSE06's bands with spin–orbit coupling, as our own script fitted them to its levels and r²SCAN's", "program": "The DFT code and BoltzTraP2 26.3.1", "known_error": "In our only tests with gaps over 1 eV in r²SCAN, on three oxides and TiCoSb, whose gaps reach 2.2 eV, it fell short of all 14 measured coefficients, typically by a third."}, "notes": ["BoltzTraP2 interpolated the bands from 251 k-points that symmetry leaves distinct, and misses further points near the edges by about 1 meV.", "Each mass is that of one parabolic band with as many electrons and the same conductivity or Seebeck coefficient.", "The values without an axis are for grains of all orientations side by side. In so low a symmetry the axes are the conductivity's principal ones, which are found anew at each doping and temperature.", "While one sign of carrier conducts, the coefficient depends on how the relaxation time changes with energy, and not on its length. The second set of values has scattering in proportion to the density of states, which in doped crystals missed measurements by more, nearly always falling short, and sometimes had the wrong sign.", "Doping only moves the Fermi level in the static crystal's bands, which is crude at 10²¹ per cm³. Phonon drag and polarons are left out, and whether the crystal can be so doped or so heated isn't calculated.", "The remaining notes are on the crystal's structure and ground state.", "The gap in r²SCAN is typically 20 to 30% too narrow, by our tests."], "caution": "Some of these results are doubtful; see the notes after them.", "structure": {"cell": {"a": 5.154, "b": 5.226, "c": 5.332, "beta": 99.41}, "sites": [["Zr", "4e", 0.2239, 0.0422, 0.2903], ["O", "4e", 0.0503, 0.7428, 0.5224], ["O", "4e", 0.4313, 0.1673, 0.6551]], "relaxed_in": "r²SCAN", "starting_structure": "a measured one from the Crystallography Open Database"}, "values": {"net_doping_per_cm3": [1e+18, 1e+19, 1e+20, 1e+21], "seebeck_coefficient_microvolt_per_K": {"300 K": [-603, -405, -214, -69], "600 K": [-693, -495, -300, -126], "900 K": [-748, -550, -353, -169]}, "seebeck_coefficient_with_scattering_by_density_of_states_microvolt_per_K": {"300 K": [-554, -357, -169, -38], "600 K": [-640, -442, -248, -82], "900 K": [-692, -494, -297, -117]}, "seebeck_coefficient_by_axis_microvolt_per_K": {"best conducting": {"300 K": [-605, -407, -215, -70], "600 K": [-694, -496, -300, -126], "900 K": [-746, -548, -351, -166]}, "second": {"300 K": [-592, -394, -203, -64], "600 K": [-682, -484, -289, -119], "900 K": [-737, -539, -342, -160]}, "third": {"300 K": [-642, -444, -249, -76], "600 K": [-728, -529, -332, -149], "900 K": [-787, -589, -391, -206]}}, "conductivity_over_relaxation_time_1e18_per_ohm_m_s": {"300 K": [0.017, 0.17, 1.7, 15], "600 K": [0.015, 0.15, 1.5, 14], "900 K": [0.014, 0.14, 1.4, 13]}, "conductivity_over_relaxation_time_by_axis_1e18_per_ohm_m_s": {"best conducting": {"300 K": [0.027, 0.27, 2.7, 24], "600 K": [0.025, 0.25, 2.4, 22], "900 K": [0.022, 0.22, 2.2, 21]}, "second": {"300 K": [0.02, 0.2, 1.9, 15], "600 K": [0.017, 0.17, 1.6, 14], "900 K": [0.015, 0.15, 1.4, 13]}, "third": {"300 K": [0.004, 0.04, 0.42, 5.3], "600 K": [0.0048, 0.048, 0.49, 5.2], "900 K": [0.0052, 0.052, 0.52, 5.4]}}, "fermi_level_above_the_conduction_band_bottom_eV": {"300 K": [-0.12, -0.06, 0.01, 0.14], "600 K": [-0.29, -0.17, -0.05, 0.12], "900 K": [-0.49, -0.31, -0.13, 0.09]}, "conductivity_mass_in_electron_masses": {"300 K": [1.6, 1.7, 1.7, 1.9], "600 K": [1.8, 1.8, 1.8, 2.0], "900 K": [2.0, 2.0, 2.0, 2.2]}, "seebeck_mass_in_electron_masses": {"300 K": [2.3, 2.3, 2.3, 2.4], "600 K": [2.4, 2.4, 2.4, 2.4], "900 K": [2.4, 2.4, 2.4, 2.4]}, "highest_power_factor_over_relaxation_time_1e10_W_per_m_K2_s": {"300 K": 8.7, "600 K": 22, "900 K": 37}, "doping_at_that_power_factor_per_cm3": {"300 K": 3e+20, "600 K": 8e+20, "900 K": 1e+21}, "seebeck_coefficient_at_that_power_factor_microvolt_per_K": {"300 K": -138, "600 K": -144, "900 K": -169}, "gap_of_these_bands_eV": 5.21}, "ground_state": {"method": "r²SCAN", "program": "dft", "energy_above_hull_meV_per_atom": 0, "magnetic_order": "none"}, "notes_on_the_results": {"notes": ["The bands are r²SCAN's, corrected by a fit to HSE06's own levels at 45 k-points. Near the edges the fit misses a point that is left out of it by about 2 meV, on average.", "The bands have a gap of 5.21 eV, against a gap of 4.16 eV in r²SCAN with spin–orbit coupling.", "Within 0.3 eV of their bottom, the conduction bands have minima at the zone-boundary point k = (0.5, 0, 0) (one valley) and at the zone-boundary point k = (0.5, 0, −0.5) (one valley, 0.27 eV higher). Here k is in the reciprocal axes of the conventional cell. Valleys with a barrier of under 15 meV between them count as one.", "The highest power factor is sought among the dopings of 10¹⁷ to 10²¹ per cm³ that give the coefficient the carriers' own sign, and leave the Fermi level within 0.5 eV of the gap. At 900 K it is still rising at one of those limits."]}, "run_times": {"this_property": ["r²SCAN+SOC single point with band energies, 5 runs (12 atoms, 72 k-points): from 26 s (bands at 14 k-points) to 66 s (bands at 101 k-points) on 16 vCPUs, summing to 4.0 min.", "Gaussian-process model of a hybrid's correction to the bands, 3 runs: 2 s each on 4 vCPUs (Intel Xeon), summing to 6 s.", "HSE06+SOC single point with band energies, 2 runs (12 atoms, 36 k-points, light settings): 6.3 min (bands at 13 k-points) and 8.1 min (bands at 18 k-points) on 16 vCPUs (Intel Xeon).", "BoltzTraP2, band interpolation and Boltzmann transport (12 atoms, 11 bands, 251 irreducible k-points): 7 s on 4 vCPUs (Intel Xeon).", "BoltzTraP2, band interpolation and search for valleys (12 atoms, 11 bands, 251 irreducible k-points): 2 s on 4 vCPUs (Intel Xeon).", "Together these used 4.9 vCPU-hours."]}}